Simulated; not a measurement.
{"property": "capture of carriers at a defect's level", "host": "β-Ga₂O₃", "formula": "Ga2O3", "space_group": "C2/m", "defect": "Be on a site of Ga next to In on a site of Ga", "symbol": "Be_Ga–In_Ga", "level": "(+1/0)", "lies_on": "site 1 of Ga's 2 kinds (4 O at a mean 1.84 Å in the crystal) and site 2 of Ga's 2 kinds (6 O at a mean 2.00 Å in the crystal)", "series": ["Capture at the levels of Be_Ga–In_Ga in β-Ga₂O₃", "Capture at the (+1/0) level of Be_Ga in β-Ga₂O₃, alone and with a neighbouring defect", "Capture at the (+1/0) level of In_Ga in β-Ga₂O₃, alone and with a neighbouring defect"], "method": "Every value is calculated by DFT, and not measured, in our plane-wave PAW DFT code. Each is under its method's name: the screened hybrid HSE06; DD-r²SCAN, which is r²SCAN with a share of 1/ε∞ = 0.265 of unscreened exact exchange; the middle-range hybrid HISS; or plain r²SCAN, whose gap is too narrow. The cell has 170 sites, on r²SCAN's lattice, with one mean-value k-point and smooth cutoffs centred on 510 eV (HSE06 and HISS) and 540 eV (DD-r²SCAN and r²SCAN). Each charge's start came from a search of many sites, shapes and spins in r²SCAN and HSE06, on an earlier build. HSE06 relaxed those starts. To find two states that a downhill path joins, one charge's structure is then given the other charge and relaxed. Each method relaxed both states at those spins, and followed each along the line through the minima, with closed shells kept unpolarised. Lower electronic states were searched for at both minima's structures, and not at the other points. The points take a looser SCF tolerance than the default, which moved a test's energy by under 0.2 meV. Where the carrier leaves its orbital on the defect, the difference of the two curves is extended as a straight line. Levels have Kumagai and Oba's correction (Phys. Rev. B 89, 195205), and count from that method's own band edges. The ions beyond the cell are added, as a second vibration that a point charge displaces, to the relaxation energies, Huang–Rhys factors, light, barriers and cross-sections. Cross-sections follow Alkauskas, Yan and Van de Walle (Phys. Rev. B 90, 075202), on each method's anharmonic curves. All take HSE06's electron–phonon coupling with the bands within 26 meV of the edge, uncorrected for the cell's charge, and a point charge's Sommerfeld factor at HSE06's harmonic mean mass. That analysis is by our own code. There is no spin–orbit coupling, dispersion term, vibrational entropy or narrowing of the gap by vibrations.", "lab_check": {"result": "This kind missed most of the marks that were set before it was compared with measurements. Only its levels passed. The figures are HSE06's, mostly for Si, Ge and GaN, and no gate oxide or silicon nitride was checked.", "levels": "Passed in HSE06 and DD-r²SCAN, and missed in the other two. 55 of 57 were found, and missed by 0.13 eV on average (10% of the gap), and by up to 0.67. DD-r²SCAN's missed by 0.13, HISS's by 0.18 and r²SCAN's by 0.28. Differences within a host missed by 0.14 eV, which is 90% of their mean size, though those over 0.2 eV had the right sign in 93% of pairs. The only three in oxides (Ga₂O₃ and ZnO) were all about 0.4 eV too shallow (34 to 71% of their depth). HSE06's gaps of GaN and AlN are 8% too narrow, and the other hybrids' 5 to 16% too wide. Oxides' gaps may be further off.", "relaxation_energies": "Missed. 20 were too large by 0.17 eV on average (53% of the measured mean), as an offset and not a factor, and the other hybrids' were larger still. In GaN about 0.07 eV of that comes from how the measured ones are defined. Changes within a host were good to 28%, and those over 0.1 eV had the right sign in 96% of pairs. Ten phonon energies were 37% too low, largely as they leave out the ions beyond the cell.", "light": "Missed. All 16 energies were too low, by 0.45 eV on average (17%; DD-r²SCAN's missed by 12% and HISS's by 11%) and by up to 1.3 in ZnO, though changes over 0.2 eV within a host all had the right sign. Ten widths in GaN were within 11% on average, but their order was unreliable.", "cross_sections": "Missed badly. 30 of 44 got a value. The 16 that release under three times their relaxation energy were off by a median factor of 10, and by up to 10⁵. The other 14 were off by a median factor of about 6,000, and by up to 10¹⁰ or more, nearly all too low, as were all 7 at attractive centres.", "barriers": "Missed. The cross-sections' own had a value for only 11, which missed by 0.02 eV on average, or as much as their size. Of the 16 classical barriers on the curves, 8 were under 0.1 eV, and the rest were 0.12 to 2.3 eV. So a high barrier or a small cross-section here doesn't show that the real capture is slow."}, "known_error": "A random sample, of 69 levels of 25 defects, was repeated in HSE06 in a cell about twice as large, at one k-point. In gaps over 2 eV the levels moved by 0.3% of the gap on average, the relaxation energies by 1.5% of their mean and the barriers by 5% of theirs. In narrower gaps those were 1.3%, 7% and 27%, the last mostly in a few cases. Cross-sections typically moved under twofold, but at worst by over 10⁵ (in Ge). By the later, fuller set of those repeats, about one in nine distances between the minima, and one in seven Huang–Rhys factors, moved by 10% or more. Searching 26 crossings in all coordinates changed their barriers by about 20% of their mean, and lowered 5 by over 0.1 eV. In a small cell, VASP's HSE06 repeated 172 sums of the two relaxation energies to 0.3% of their mean in the wider gaps, and to 0.5% in the narrower. In one more it ended in another electronic state, and was 55% higher. A barrier that rests on an extended curve is rough. Searching 61 defects again, with three times the random moves, found a lower state at 7 of their 183 stable charges (4%).", "definitions": "Q is the mass-weighted distance along the straight line from the higher charge's minimum (x = 0) to the lower's (x = 1). A charge's relaxation energy is its energy at the other's structure above its own minimum. Its phonon energy is from the cell's curvature along Q about that minimum, and its Huang–Rhys factor counts the phonons in its relaxation. A barrier on the curves is the least classical energy at which the two states meet, with the carrier at its band's edge. Tunnelling or a crossing off the line can make a real activation energy far lower, and a repulsive centre's field adds to it. Marcus's is (released − λ)²/4λ, for the mean relaxation energy λ, where the two are within twofold. A capture is inverted if it releases more than the final charge's relaxation energy. Light's energies are vertical ones, between the level and that band's edge. They're given where they lie in the gap and both charges keep the carrier on the defect, and don't show that it glows. A width is at half height, for a Gaussian. It takes one vibration along the line for all those in the cell, and so is narrower than they would give wherever soft and stiff ones both take part. A cross-section is for direct capture by many phonons alone, into one final structure, and is the coefficient over √(3kT/m), with the density-of-states mass. It leaves out capture through excited or hydrogen-like states, other vibrations, Auger capture and light, so a real one can be far larger. The carrier is taken to be in its band, though many oxides trap holes by themselves. A host's atom between the sites, with an empty site beside it, has sometimes just swung aside by about 1 Å, with its bonds whole. A small v is a vacancy.", "notes_with_values_in_HSE06_unless_they_name_another_method": ["In this host HSE06 traps a hole with no defect, about 0.24 eV from its band's edge. So a defect binds one only by as much as its level is deeper than that.", "Some of these results are doubtful; see the notes after them."], "band_gap_eV": {"HSE06": 4.21, "DD-r²SCAN": 5.54, "HISS": 5.39, "r²SCAN": 3.02}, "level_above_valence_band_eV": {"HSE06": 0.57, "DD-r²SCAN": 1.33, "HISS": 1.13, "r²SCAN": -0.08}, "distance_between_the_minima_u½Å": {"HSE06": 2.41, "DD-r²SCAN": 2.59, "HISS": 2.68, "r²SCAN": 2.1}, "longest_move_of_an_atom_Å": {"HSE06": 0.25, "DD-r²SCAN": 0.21, "HISS": 0.2, "r²SCAN": 0.15}, "part_of_each_relaxation_energy_from_ions_beyond_the_cell_eV": 0.3, "states": [{"charge": 1, "net_spin_μB": 2, "structure_in_HSE06": "One Be lies on a 4-fold site of Ga, with 4 O at 1.60 to 1.76 Å. One In lies on a 6-fold site of Ga, with 6 O at 2.06 to 2.26 Å. Those two atoms are 3.49 Å apart.", "relaxation_is_a_rough_one_from_an_extended_curve_in": "HSE06 and r²SCAN", "relaxation_energy_eV": {"HSE06": 1.03, "DD-r²SCAN": 1.28, "HISS": 1.39, "r²SCAN": 0.6}, "phonon_energy_meV": {"HSE06": 35, "DD-r²SCAN": 36, "HISS": 36, "r²SCAN": 19}, "Huang_Rhys_factor": {"HSE06": 25.0, "DD-r²SCAN": 31.0, "HISS": 34.0, "r²SCAN": 20.0}}, {"charge": 0, "net_spin_μB": 1, "structure_in_HSE06": "One Be lies on a 4-fold site of Ga, with 4 O at 1.61 to 1.85 Å. One In lies on a 6-fold site of Ga, with 6 O at 2.06 to 2.22 Å. Those two atoms are 3.53 Å apart.", "relaxation_energy_eV": {"HSE06": 1.18, "DD-r²SCAN": 1.41, "HISS": 1.53, "r²SCAN": 0.73}, "phonon_energy_meV": {"HSE06": 38, "DD-r²SCAN": 41, "HISS": 41, "r²SCAN": 30}, "Huang_Rhys_factor": {"HSE06": 27.0, "DD-r²SCAN": 31.0, "HISS": 34.0, "r²SCAN": 18.0}}], "electron_capture": {"reaction": "Be_Ga–In_Ga(+1) + e⁻ → Be_Ga–In_Ga(0)", "centre": "attractive", "energy_released_eV": {"HSE06": 3.64, "DD-r²SCAN": 4.22, "HISS": 4.26, "r²SCAN": 3.11}, "barrier_rests_on_an_extended_curve_in": "DD-r²SCAN, HISS and r²SCAN", "barrier_on_the_curves_eV": {"HSE06": "not found, as too few points count"}, "Marcus's_barrier_eV": {"HSE06": 1.45, "DD-r²SCAN": 1.53, "HISS": 1.34, "r²SCAN": 2.25}, "emitted_light_eV": {"HSE06": 2.46, "DD-r²SCAN": 2.8, "HISS": 2.73, "r²SCAN": 2.37}, "its_width_at_0_K_eV": {"HSE06": 0.5, "DD-r²SCAN": 0.54, "HISS": 0.59, "r²SCAN": 0.48}, "absorbed_light_that_frees_the_carrier_eV": {"DD-r²SCAN": 5.5}, "doubts_on_the_cross_section": "An attractive centre often captures much faster through its hydrogen-like states.", "direct_multiphonon_cross_section_at_300_K_cm²": {"DD-r²SCAN": "under 1e-24", "HISS": "under 1e-24", "r²SCAN": "under 1e-24"}, "in_HSE06": {"coupling_eV_per_u½Å": 0.0061, "coupling_taken_at": "Be_Ga–In_Ga(+1)", "Sommerfeld_factor_at_300_K": 7.7}}, "hole_capture": {"reaction": "Be_Ga–In_Ga(0) + h⁺ → Be_Ga–In_Ga(+1)", "centre": "neutral", "energy_released_eV": {"HSE06": 0.57, "DD-r²SCAN": 1.33, "HISS": 1.13, "r²SCAN": -0.08}, "barrier_rests_on_an_extended_curve_in": "HSE06 and r²SCAN", "barrier_on_the_curves_eV": {"HSE06": 0.06, "DD-r²SCAN": 0.0, "HISS": 0.02}, "Marcus's_barrier_eV": {"HSE06": 0.06, "DD-r²SCAN": 0.0, "HISS": 0.02, "r²SCAN": 0.21}, "absorbed_light_that_frees_the_carrier_eV": {"HSE06": 1.75, "DD-r²SCAN": 2.74, "HISS": 2.66, "r²SCAN": 0.65}, "direct_multiphonon_cross_section_at_300_K_cm²": {"HSE06": 5.1e-17, "DD-r²SCAN": 5.6e-16, "HISS": 3.1e-16, "r²SCAN": 1.2e-19}, "its_range_among_the_hybrids_in_decades": 1.0, "in_HSE06": {"coupling_eV_per_u½Å": 0.0043, "coupling_taken_at": "Be_Ga–In_Ga(+1)", "Sommerfeld_factor_at_300_K": 1.0, "coefficient_at_300_K_cm³_per_s": 3.1e-10, "cross_section_cm²": {"150 K": 4.5e-17, "450 K": 5.7e-17}, "its_activation_energy_near_300_K_eV": 0.01}}, "agreement_between_methods": {"the_level_lies": {"in the gap's lower half": "HSE06, DD-r²SCAN and HISS", "outside the gap": "r²SCAN"}, "the_lower_barrier_on_the_curves_is": {"the hole's": "DD-r²SCAN, HISS and r²SCAN"}, "the_electron's_capture_is": {"inverted": "HSE06, DD-r²SCAN, HISS and r²SCAN"}, "the_hole's_capture_is": {"not inverted": "HSE06, HISS and r²SCAN", "inverted": "DD-r²SCAN"}, "range_of_λ_among_the_hybrids_as_percent_of_its_mean": 27}, "atoms_in_HSE06": {"orbital_that_takes_the_carrier": "By Löwdin's projections at x = 0.5 and one k-point, which can make like atoms differ, it has 51% on O3 (mostly p), 18% on O10 (mostly p) and 11% on O4 (mostly p), and 1% on the half of the atoms that is furthest from the defect.", "bonds_and_near_distances_that_change_most_Å_from_+1_to_0": ["O3–O10 2.39 → 2.80", "O3–Ga3 2.113 → 1.938", "O3–Be1 1.728 → 1.612", "Ga1–O3 1.931 → 1.835", "Ga3–O11 1.957 → 2.049", "O4–Be1 1.761 → 1.850", "O4–Ga2 2.164 → 2.100"], "columns": "atom | place at x = 0, in Å from the defect's middle | move to x = 1, in Å | moments at x = 0 and 1, in μB | Bader charges likewise", "nearest_atoms": ["Be1 | 0.04 0.73 1.58 | 0.09 0.08 0.01 | 0.02 0.01 | 1.76 1.76", "In1 | -0.04 -0.73 -1.58 | 0.01 0.01 0.01 | 0.01 0.01 | 2.01 2.01", "O1 | 0.97 -0.57 1.58 | 0.01 0.01 0.00 | 0.04 0.02 | -1.43 -1.44", "O2 | -1.22 0.79 2.58 | 0.03 0.01 0.01 | 0.01 0.00 | -1.47 -1.46", "O3 | 0.95 2.19 1.78 | 0.06 -0.02 -0.15 | 0.69 0.05 | -0.94 -1.42", "O4 | -0.31 0.97 -0.13 | -0.02 0.01 -0.07 | 0.86 0.83 | -0.83 -0.83", "O5 | 1.99 -0.70 -1.23 | 0.01 0.00 -0.01 | 0.01 0.00 | -1.33 -1.33", "O6 | -0.43 -2.37 -0.38 | 0.01 0.01 0.01 | 0.00 0.00 | -1.33 -1.33", "O7 | -2.04 -0.69 -2.33 | 0.01 0.01 0.01 | 0.00 0.00 | -1.34 -1.34", "O8 | 0.10 0.90 -3.01 | 0.00 0.01 -0.01 | 0.00 0.00 | -1.33 -1.34", "O9 | 0.09 -2.32 -3.08 | 0.00 0.00 0.01 | 0.00 0.00 | -1.34 -1.34", "O10 | 0.53 2.33 4.13 | -0.05 0.00 0.24 | 0.22 0.00 | -1.21 -1.34", "Ga1 | 0.01 3.81 1.31 | 0.07 -0.09 0.00 | 0.01 0.00 | 1.99 1.98", "Ga2 | -0.04 2.43 -1.70 | 0.00 0.00 0.02 | 0.01 0.01 | 2.05 2.04", "Ga3 | 3.05 2.32 1.99 | -0.14 -0.01 -0.04 | 0.00 0.00 | 2.04 2.04"]}, "curves_in_HSE06": {"columns": "x | Q in u½Å | the cell's energy in eV above its own minimum, of Be_Ga–In_Ga(+1) | of Be_Ga–In_Ga(0). Brackets mark a point that the curve leaves out, as one charge's electrons are changing their state there or before it, and a dash one that wasn't obtained.", "points": ["-1.54 | -3.71 | 2.636 | –", "-1.17 | -2.83 | 1.429 | –", "-0.80 | -1.92 | 0.621 | (2.229)", "-0.41 | -0.99 | 0.156 | 1.495", "0.00 | 0.00 | 0.000 | 0.880", "0.25 | 0.60 | 0.053 | 0.532", "0.50 | 1.20 | 0.202 | 0.247", "1.00 | 2.41 | (0.656) | 0.000", "1.37 | 3.31 | (0.816) | 0.147", "1.75 | 4.23 | – | 0.607", "2.14 | 5.15 | – | 1.408", "2.53 | 6.10 | – | 2.610"]}, "host_crystal": {"primitive_cell_Å": ["0.0000 3.0398 0.0000", "-1.3888 0.0000 5.6410", "6.1283 -1.5199 0.0022"], "supercell_matrix": [[-2, -2, -1], [-4, 1, 0], [1, -1, -2]], "nearest_image_Å": 12.6, "means_over_directions_in_r²SCAN": {"optical_permittivity": 3.78, "static_permittivity": 11.0, "mean_longitudinal_optical_phonon_meV": 80}, "masses_of_one_band_and_valley_in_HSE06": {"electron": {"density_of_states": 0.27, "harmonic_mean": 0.27}, "hole": {"density_of_states": 3.7, "harmonic_mean": 3.6}}}, "notes_on_the_results": {"notes_with_values_in_HSE06_unless_they_name_another_method": ["In HSE06 the carrier moves to other atoms on the way to the conduction band, and the curves follow it. Its first orbital might give a lower barrier.", "In r²SCAN the level lies outside the gap, so one of the two charges would give up its carrier to a band."]}, "run_times": ["HSE06 relaxation and search for lower electronic states in our DFT code, 3 runs (170 atoms): 39 to 59 s each on one H100.", "HSE06 in our DFT code: both charges' relaxations, the points of both curves, and the searches for lower electronic states (170 atoms): 274 s on one H100.", "HSE06 relaxation of the perfect supercell, and band edges in the primitive cell, in our DFT code (170 atoms): 19 s on one H200.", "HSE06 electron–phonon couplings with the band edges in our DFT code (170 atoms): 203 s on one H100.", "DD-r²SCAN in our DFT code: both charges' relaxations, the points of both curves, and the searches for lower electronic states (170 atoms): 393 s on one H100.", "DD-r²SCAN relaxation of the perfect supercell, and band edges in the primitive cell, in our DFT code (170 atoms): 17 s on one H200.", "HISS in our DFT code: both charges' relaxations, the points of both curves, and the searches for lower electronic states (170 atoms): 385 s on one H100.", "HISS relaxation of the perfect supercell, and band edges in the primitive cell, in our DFT code (170 atoms): 51 s on one H200.", "r²SCAN in our DFT code: both charges' relaxations, the points of both curves, and the searches for lower electronic states (170 atoms): 1,287 s on 32 vCPUs (Intel Xeon 6975P-C).", "r²SCAN relaxation of the perfect supercell, and band edges in the primitive cell, in our DFT code (170 atoms): 20 s on 32 vCPUs (AMD EPYC)."]}